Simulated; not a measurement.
{"title": "On fluorinated rutile SnO₂(110), with 9.3 F per nm², BCl₃ hands one Cl to one Sn atom, and leaves with one of the surface's halogen atoms", "sort": "barrier of a ligand exchange", "process": "A model of a step in thermal atomic layer etching. Materials and reagents are varied systematically, so this pair needn't be a known or workable etch.", "equation": "F* + BCl₃ → Cl* + BFCl₂", "notation": "A star marks what is bound to the surface. Each gas is the one written molecule, though some would condense or form dimers, as those of Al and Ga do strongly.", "surface": "fluorinated rutile SnO₂(110), with 9.3 F per nm². The reacting atom is one of the top Sn atoms, chosen for its bonds to F. It starts with 5 O and 1 F as neighbours, of which 1 F is terminal. Only paths that hand the ligand to that atom were searched.", "series": [{"series": "On fluorides and fluorinated surfaces, BCl₃ hands one Cl to a metal atom, and leaves with one of the surface's halogen atoms", "what_changes": "the surface", "here": "fluorinated rutile SnO₂(110), with 9.3 F per nm²"}, {"series": "On fluorinated rutile SnO₂(110), with 9.3 F per nm², a reagent hands one Cl to one Sn atom, and leaves with one of the surface's halogen atoms", "what_changes": "the reagent", "here": "BCl₃"}, {"series": "On fluorinated rutile SnO₂(110), with 9.3 F per nm², MCl₃ hands one Cl to one Sn atom, and leaves with one of the surface's halogen atoms", "what_changes": "the central atom M", "here": "B"}, {"series": "On fluorinated rutile SnO₂(110), with 9.3 F per nm², a compound of B hands one Cl to one Sn atom, and leaves with one of the surface's halogen atoms", "what_changes": "the ligands that stay", "here": "BCl₃"}, {"series": "On fluorinated rutile SnO₂(110), with 9.3 F per nm², BCl₃ hands one Cl after another to one Sn atom", "what_changes": "the number that the atom has already", "here": 0}, {"series": "On fluorinated rutile SnO₂(110), with 9.3 F per nm², BL₃ hands one L to one Sn atom, and leaves with one of the surface's halogen atoms", "what_changes": "the ligand L", "here": "Cl"}], "method": {"slab": "The slab was cut from the bulk crystal, with 4 trilayers, of which the lowest 2 are held. Some of the top layer's O were each exchanged for two F, at places that were sought with the learned potential PET-MAD and ranked in r²SCAN+rVV10. Its back has the same ending, which is held too. For this record DFT relaxed all but the 78 held atoms of the slab's 156 (Sn₄₈O₈₄F₂₄), in a periodic cell of 11.71 by 11.71 Å at 70° (1.29 nm²) that is 30 Å high.", "dft": "Plane-wave PAW DFT, with a cutoff of 570 eV (around which the plane waves fade out), the Γ point alone, Gaussian smearing of 0.02 eV and a dipole correction. Each gas is one molecule in a box, at the same cutoff. Structures were converged on r²SCAN+rVV10's own forces, to 0.03 eV/Å unless a doubt says otherwise, by our optimiser, in which a learned potential only chooses the next point. Each energy is then a single point with a search for lower electronic states, magnetic ones included. The values in HSE06-D3(BJ), rev-vdW-DF2 and RPBE are such single points on r²SCAN+rVV10's structures, and not those methods' own minima or saddles. RPBE has no dispersion term, so can put a state that dispersion binds, as it does a large adsorbed molecule, far too high.", "search": "Paths were searched with the potential PET-MAD (PET-MAD-S 1.6, learned from r²SCAN without spin), with D3(BJ) added. From 45 choices of reacting atoms it relaxed 195 poses with the bonds half made, tried to climb from 21 of them to saddles, and drove the bonds from 20 other starts, and found 37 paths, repeats included. The choices were of these sorts: B goes to a terminal F of the same Sn atom; B goes to a terminal F that isn't bonded to that Sn atom; B goes to a bridging F that isn't bonded to that Sn atom. 2 of the lowest paths were then tried in DFT. The record gives one that runs downhill from the gas if there is one, and otherwise the lowest, preferring those without side reactions. Each saddle has a negative curvature in DFT, and was followed down on both sides. A lower path, or another reaction altogether, may exist. Any barrier between the gas and the path's start wasn't searched for in DFT. Where a path's products lie above its saddle, it was ranked mostly by their energy in the potential. The potential also searched for deeper bound states, from about 30 starts in which the ligand had already passed. In r²SCAN+rVV10, none had a rise to the products over 0.1 eV above the path's largest.", "zero_point_terms": "They are harmonic, from the vibrations of 11 atoms at and around the reacting bonds, with all the others held.", "warnings": "The optimiser's points go through the program's interface for dynamics, which can warn of a trajectory's energy whenever the search jumps to an unrelated structure. A real change of electronic state at a given structure shows against its single point, and is then listed as a doubt."}, "known_errors": ["This sort missed our check against the temperatures at which chlorosilanes begin to exchange Cl for F on fluoride powders, which tests only an order. Over 14 cases, the path's highest point over the free reagent in r²SCAN+rVV10 put 16 of 22 like pairs (73%) in the measured order, where the mark was 75% and chance gives 50%. No other reagent or sort of surface was tested. Si(CH₃)₄, which doesn't react, lay above SiCl₄ on 5 of the 5 fluorides that have both values, where the mark was 5 of 6. No single step's measured barrier was found.", "A search with twice the effort and another seed led DFT to a highest saddle or a product over 0.1 eV lower in 8 of 28 repeated cases (by up to 1.19 eV), and to another sort of outcome in 3. On bare oxides alone, it found a lower one in 4 of 7. A finer k-mesh changed 14 cases' energies by 0.003 eV on average (0.4% of their mean size), and by at most 0.01.", "Molecules and crystals passed our check of the changes between like cases, against measured or tabulated enthalpies, which include the vibrations that these energies lack. r²SCAN+rVV10's mean errors, with their shares of the enthalpies' mean size, were 0.17 eV (5%) for 19 sublimations of halides, 0.10 eV (9%) for 13 gaseous dimers and adducts, 0.31 eV (33%) for 9 gas reactions that each exchange two to four F for Cl (half of it from InF₃ alone) and 0.33 eV (35%) for 4 reactions that form gaseous acetylacetonates. In the first two groups its values mostly lie above the enthalpies. On r²SCAN+rVV10's structures the four shares were 4, 8, 50 and 52% in HSE06-D3(BJ); 11, 10, 39 and 46% in rev-vdW-DF2; 43, 42, 41 and 53% in RPBE; 4, 5, 35 and 24% in ωB97M-V.", "Energies are electronic ones, extrapolated to no smearing, with no zero-point, thermal or entropy terms and no spin–orbit coupling. They hold for this slab and coverage, and the slab's size wasn't varied for this case."], "doubts": ["Binding on this face changes with the number of layers. On the bare slab, split water is bound about 0.1 eV (6%) more weakly than with five or six.", "Some of these results are doubtful; see the notes after them."], "reacting_bonds": {"site_and_mechanism": "B goes to a terminal F of the same Sn atom", "bonds_to_form": ["Cl160–Sn139", "B157–F151"], "bonds_to_break": ["B157–Cl160"], "bonds_free_to_break_or_stay": ["F151–Sn139"]}, "outcome": "One saddle was found on the path.", "values": [{"quantity": "barrier", "definition": "The energy of the saddle less that of the path's start.", "eV": {"r²SCAN+rVV10": 0.58, "HSE06-D3(BJ)": 0.65, "rev-vdW-DF2": 0.53, "RPBE": 0.98}, "agreement": "The slab's 3 methods with dispersion span 0.12 eV, or 21% of r²SCAN+rVV10's value.", "zero_point_term_to_add_eV": {"r²SCAN+rVV10": -0.01}}, {"quantity": "saddle's energy from the gas", "definition": "The energy of the saddle less that of the reactants apart. It's negative where the saddle lies below the gas's level.", "eV": {"r²SCAN+rVV10": 0.16, "HSE06-D3(BJ)": 0.21, "rev-vdW-DF2": 0.22, "RPBE": 1.22}, "agreement": "The slab's 3 methods with dispersion agree on the sign, and span 0.06 eV, or 38% of r²SCAN+rVV10's value. RPBE, without dispersion, has the same sign as r²SCAN+rVV10.", "zero_point_term_to_add_eV": {"r²SCAN+rVV10": 0.01}}, {"quantity": "reverse barrier", "definition": "The energy of the saddle less that of the path's end.", "eV": {"r²SCAN+rVV10": 1.3, "HSE06-D3(BJ)": 1.45, "rev-vdW-DF2": 1.26, "RPBE": 1.7}, "agreement": "The slab's 3 methods with dispersion span 0.19 eV, or 15% of r²SCAN+rVV10's value.", "zero_point_term_to_add_eV": {"r²SCAN+rVV10": -0.02}}, {"quantity": "largest rise", "definition": "Each method's own largest rise from one state to a later one, between the reactants and the products, among the states that it calculated. In r²SCAN+rVV10 it's from the path's start to the saddle.", "eV": {"r²SCAN+rVV10": 0.58, "HSE06-D3(BJ)": 0.65, "rev-vdW-DF2": 0.53, "RPBE": 1.22}, "agreement": "The slab's 3 methods with dispersion span 0.12 eV, or 21% of r²SCAN+rVV10's value.", "zero_point_term_to_add_eV": {"r²SCAN+rVV10": -0.01}}, {"quantity": "adsorption energy", "definition": "The energy of the path's start less that of the reactants apart. It's negative where the gas binds, before it reacts. Only places near the reacting sites were searched.", "eV": {"r²SCAN+rVV10": -0.42, "HSE06-D3(BJ)": -0.44, "rev-vdW-DF2": -0.32, "RPBE": 0.24}, "agreement": "The slab's 3 methods with dispersion agree on the sign, and span 0.12 eV, or 29% of r²SCAN+rVV10's value. RPBE, without dispersion, has the opposite sign to r²SCAN+rVV10.", "zero_point_term_to_add_eV": {"r²SCAN+rVV10": 0.02}}, {"quantity": "reaction energy", "definition": "The energy of the products apart less that of the reactants apart. It's negative where the step releases energy. The surface after was relaxed from this path's end, and may not be in its lowest form.", "eV": {"r²SCAN+rVV10": -0.83, "HSE06-D3(BJ)": -0.92, "rev-vdW-DF2": -0.81, "RPBE": -0.62}, "agreement": "The slab's 3 methods with dispersion agree on the sign, and span 0.11 eV, or 13% of r²SCAN+rVV10's value. RPBE, without dispersion, has the same sign as r²SCAN+rVV10.", "zero_point_term_to_add_eV": {"r²SCAN+rVV10": 0.02}}, {"quantity": "reaction energy before anything leaves", "definition": "The energy of the path's end less that of the reactants apart.", "eV": {"r²SCAN+rVV10": -1.14, "HSE06-D3(BJ)": -1.24, "rev-vdW-DF2": -1.04, "RPBE": -0.47}, "agreement": "The slab's 3 methods with dispersion agree on the sign, and span 0.20 eV, or 18% of r²SCAN+rVV10's value. RPBE, without dispersion, has the same sign as r²SCAN+rVV10.", "zero_point_term_to_add_eV": {"r²SCAN+rVV10": 0.03}}, {"quantity": "desorption energy of what leaves", "definition": "The energy of the products apart less that of the path's end. It includes the surface's relaxation afterwards, and no barrier to it was searched for.", "eV": {"r²SCAN+rVV10": 0.31, "HSE06-D3(BJ)": 0.32, "rev-vdW-DF2": 0.24, "RPBE": -0.14}, "agreement": "The slab's 3 methods with dispersion agree on the sign, and span 0.08 eV, or 26% of r²SCAN+rVV10's value. RPBE, without dispersion, has the opposite sign to r²SCAN+rVV10.", "zero_point_term_to_add_eV": {"r²SCAN+rVV10": -0.01}}], "rate_constants": {"about": "log₁₀ of rates in s⁻¹ over one saddle at one site, by harmonic transition-state theory. Each takes its method's energies, and r²SCAN+rVV10's quantum vibrations of the atoms that the zero-point terms cover, with those under 50 cm⁻¹ raised to that. The spread is that of the methods with dispersion. It isn't the whole error, since tunnelling, other paths, anharmonic motion and the other atoms' entropy are left out. None is given where a barrier is too low for the theory, or from a molecule that the method binds by under 3kT. They haven't been checked against measurements, and aren't rates of growth or etching.", "tables": [{"of": "From the gas over the saddle. It's for a free site and an ideal gas at 1 Torr, and holds while adsorbed molecules mostly desorb again. None is given where they would mostly fill the site.", "rates": [{"celsius": 150, "log10_per_second": {"r²SCAN+rVV10": -1.9, "HSE06-D3(BJ)": -2.5, "rev-vdW-DF2": -2.6, "RPBE": -14.5}, "spread_in_decades": 0.7}, {"celsius": 250, "log10_per_second": {"r²SCAN+rVV10": -1.3, "HSE06-D3(BJ)": -1.9, "rev-vdW-DF2": -1.9, "RPBE": -11.6}, "spread_in_decades": 0.6}, {"celsius": 350, "log10_per_second": {"r²SCAN+rVV10": -1.0, "HSE06-D3(BJ)": -1.4, "rev-vdW-DF2": -1.4, "RPBE": -9.6}, "spread_in_decades": 0.4}]}, {"of": "From the path's start over the saddle. The molecule can desorb instead, so this doesn't rank gases by how readily they react.", "rates": [{"celsius": 150, "log10_per_second": {"r²SCAN+rVV10": 4.5, "HSE06-D3(BJ)": 3.6, "rev-vdW-DF2": 5.1, "RPBE": null}, "spread_in_decades": 1.5}, {"celsius": 250, "log10_per_second": {"r²SCAN+rVV10": 5.8, "HSE06-D3(BJ)": 5.1, "rev-vdW-DF2": 6.3, "RPBE": null}, "spread_in_decades": 1.2}, {"celsius": 350, "log10_per_second": {"r²SCAN+rVV10": 6.7, "HSE06-D3(BJ)": 6.1, "rev-vdW-DF2": 7.1, "RPBE": null}, "spread_in_decades": 1.0}]}, {"of": "Backwards from the path's end over the saddle. The molecule can desorb instead, so this doesn't rank gases by how readily they react.", "rates": [{"celsius": 150, "log10_per_second": {"r²SCAN+rVV10": -4.0, "HSE06-D3(BJ)": -5.8, "rev-vdW-DF2": -3.5, "RPBE": null}, "spread_in_decades": 2.3}, {"celsius": 250, "log10_per_second": {"r²SCAN+rVV10": -1.1, "HSE06-D3(BJ)": -2.6, "rev-vdW-DF2": -0.7, "RPBE": null}, "spread_in_decades": 1.9}, {"celsius": 350, "log10_per_second": {"r²SCAN+rVV10": 0.8, "HSE06-D3(BJ)": -0.4, "rev-vdW-DF2": 1.2, "RPBE": null}, "spread_in_decades": 1.6}]}]}, "states": {"about": "All of these are r²SCAN+rVV10's, unless a key names another method. An atom's number is its place in the cell, and a bonded neighbour is any atom within about 1.3 times the sum of the covalent radii, which at a saddle can be a mere contact. Energies count from the surface before the step, with any arriving gas far away. An imaginary wavenumber is from DFT's curvature along a direction that the optimiser's model gave, so its size is a lower limit. Stiff vibrations are the harmonic ones above 1300 cm⁻¹, of the atoms around the reacting bonds alone. A slab's gap and edges are those of the whole thin slab at its k-points, surface states and underside included, so they aren't the material's own. Where a molecule has no bound empty level, its LUMO is a state of its box. The dipole is the whole cell's, and is positive where its positive end is on top.", "in_order": [{"state": "the surface before the step", "is": "a minimum", "lengths_Å": {"F151–Sn139": 1.9}, "bonded_neighbours_Å": {"Sn139": "F151 1.90, O109 2.09, O123 2.09, O131 2.09, O127 2.09, O121 2.09", "F151": "Sn139 1.90"}, "bader_charges_e": {"Sn139": 2.65, "F151": -0.7}, "gap_eV": {"r²SCAN+rVV10": 2.17, "HSE06-D3(BJ)": 3.29}, "band_edges_from_the_vacuum_eV": {"r²SCAN+rVV10": {"highest_filled": -9.93, "lowest_empty": -7.76}, "HSE06-D3(BJ)": {"highest_filled": -10.93, "lowest_empty": -7.64}}, "dipole_e_Å": -0.01}, {"state": "the arriving gas", "is": "a molecule of BCl₃", "lengths_Å": {"B157–Cl160": 1.74}, "bonded_neighbours_Å": {"B157": "Cl158 1.74, Cl159 1.74, Cl160 1.74", "Cl160": "B157 1.74"}, "bader_charges_e": {"B157": 2.12, "Cl160": -0.71}, "homo_lumo_gap_eV": {"r²SCAN+rVV10": 5.6, "HSE06-D3(BJ)": 6.52}}, {"state": "the path's start", "is": "a minimum", "energy_eV": -0.42, "lengths_Å": {"Cl160–Sn139": 4.55, "B157–F151": 2.71, "B157–Cl160": 1.75, "F151–Sn139": 1.91}, "bonded_neighbours_Å": {"Sn139": "F151 1.91, O109 2.08, O131 2.09, O121 2.09, O127 2.09, O123 2.09", "F151": "Sn139 1.91", "B157": "Cl158 1.73, Cl160 1.75, Cl159 1.75", "Cl160": "B157 1.75"}, "bader_charges_e": {"Sn139": 2.66, "F151": -0.72, "B157": 2.13, "Cl160": -0.7, "sum over the atoms from the gas": 0.04}, "gap_eV": {"r²SCAN+rVV10": 0.51, "HSE06-D3(BJ)": 1.29}, "dipole_e_Å": 0.06}, {"state": "the saddle", "is": "a saddle", "energy_eV": 0.16, "lengths_Å": {"Cl160–Sn139": 3.07, "B157–F151": 1.52, "B157–Cl160": 1.88, "F151–Sn139": 2.13}, "angles_deg": {"B157–Cl160–Sn139": 78, "F151–Sn139–Cl160": 56, "Cl160–B157–F151": 97, "Sn139–F151–B157": 126}, "imaginary_wavenumber_per_cm": 85, "bonded_neighbours_Å": {"Sn139": "O123 2.06, O131 2.07, O121 2.08, O127 2.10, O109 2.12, F151 2.13", "F151": "B157 1.52, Sn139 2.13", "B157": "F151 1.52, Cl159 1.78, Cl158 1.80, Cl160 1.88", "Cl160": "B157 1.88"}, "bader_charges_e": {"Sn139": 2.61, "F151": -0.82, "B157": 2.18, "Cl160": -0.66}, "gap_eV": {"r²SCAN+rVV10": 0.06, "HSE06-D3(BJ)": 0.46}, "dipole_e_Å": -0.14}, {"state": "the path's end", "is": "a minimum", "energy_eV": -1.14, "lengths_Å": {"Cl160–Sn139": 2.32, "B157–F151": 1.32, "B157–Cl160": 3.29, "F151–Sn139": 4.61}, "bonded_neighbours_Å": {"Sn139": "O131 2.10, O127 2.10, O121 2.10, O123 2.10, O109 2.11, Cl160 2.32", "F151": "B157 1.32", "B157": "F151 1.32, Cl159 1.73, Cl158 1.74", "Cl160": "Sn139 2.32"}, "bader_charges_e": {"Sn139": 2.51, "F151": -0.84, "B157": 2.27, "Cl160": -0.53}, "gap_eV": {"r²SCAN+rVV10": 1.01, "HSE06-D3(BJ)": 1.85}, "dipole_e_Å": 0.2}, {"state": "the surface after the step", "is": "a minimum", "lengths_Å": {"Cl160–Sn139": 2.31}, "bonded_neighbours_Å": {"Sn139": "O123 2.10, O127 2.10, O121 2.10, O131 2.10, O109 2.11, Cl160 2.31", "Cl160": "Sn139 2.31"}, "bader_charges_e": {"Sn139": 2.5, "Cl160": -0.52}, "gap_eV": {"r²SCAN+rVV10": 1.32, "HSE06-D3(BJ)": 2.19}, "band_edges_from_the_vacuum_eV": {"r²SCAN+rVV10": {"highest_filled": -8.92, "lowest_empty": -7.6}, "HSE06-D3(BJ)": {"highest_filled": -9.65, "lowest_empty": -7.46}}, "dipole_e_Å": 0.11}, {"state": "the leaving gas", "is": "a molecule of BCl₂F", "lengths_Å": {"B157–F151": 1.31}, "stiff_vibrations_per_cm": [1322], "bonded_neighbours_Å": {"F151": "B157 1.31", "B157": "F151 1.31, Cl158 1.74, Cl159 1.74"}, "bader_charges_e": {"F151": -0.84, "B157": 2.27}, "homo_lumo_gap_eV": {"r²SCAN+rVV10": 6.59, "HSE06-D3(BJ)": 7.53}}]}, "structures": {"about": "Positions in Å of the reacting groups and the atoms that hold them, with the vacuum along +z. The minima and saddles are r²SCAN+rVV10's. The slab is periodic in its plane, so two bonded atoms may be printed a cell apart.", "the path's start": "O109 7.16 0.92 16.06; O121 9.24 0.74 18.06; O123 6.62 -1.09 18.06; O127 5.08 1.11 18.03; O131 7.70 2.94 18.03; Sn139 7.16 0.93 18.14; F151 7.13 0.97 20.05; B157 8.01 -0.33 22.26; Cl158 7.18 0.81 23.28; Cl159 7.21 -1.81 21.79; Cl160 9.67 -0.04 21.81", "the saddle": "O109 7.17 0.92 16.09; O121 9.21 0.74 18.05; O123 6.64 -1.06 18.16; O127 5.08 1.09 17.90; O131 7.70 2.92 18.13; Sn139 7.15 0.93 18.21; F151 6.23 1.47 20.06; B157 6.90 1.44 21.42; Cl158 7.43 3.13 21.77; Cl159 5.75 0.76 22.60; Cl160 8.30 0.26 20.98", "the path's end": "O109 7.16 0.92 16.09; O121 9.24 0.74 18.04; O123 6.61 -1.10 18.04; O127 5.08 1.10 18.05; O131 7.71 2.94 18.04; Sn139 7.16 0.92 18.20; F151 4.25 2.47 21.42; B157 5.14 2.70 22.35; Cl158 6.10 4.15 22.27; Cl159 5.31 1.57 23.66; Cl160 7.19 0.90 20.51"}, "notes_on_the_results": {"doubts": ["In the saddle the gap has closed, or nearly, so electrons have probably moved in a way that this functional and cell describe poorly."]}, "run_times": ["search for a molecule's low forms with the learned potential OrbMol-v2, 2 runs (4 atoms): 10 to 11 s each on 8 vCPUs (AMD EPYC).", "search for the step's paths with the learned potential PET-MAD and D3(BJ) (160 atoms): 3,987 s on 16 vCPUs (AMD EPYC).", "r²SCAN+rVV10 relaxation, with the learned potential PET-MAD choosing the steps, 8 runs (156 to 160 atoms): 44 to 235 s each on 16 vCPUs (AMD EPYC, Intel Xeon).", "r²SCAN+rVV10 single point, with a search for lower electronic states, 11 runs (156 to 160 atoms): 91 to 684 s each on 16 vCPUs (AMD EPYC, Intel Xeon).", "r²SCAN+rVV10 relaxation of a molecule in the DFT code, with the learned potential PET-MAD choosing the steps, 3 runs (4 atoms): 17 to 31 s each on 8 vCPUs (AMD EPYC).", "r²SCAN+rVV10 single point of a molecule in the DFT code, with a search for lower electronic states, 5 runs (4 atoms): 17 to 38 s each on 8 vCPUs (AMD EPYC).", "r²SCAN+rVV10 search for saddles and their ends in the DFT code, with the learned potential PET-MAD choosing the steps (160 atoms): 1,224 s on 16 vCPUs (AMD EPYC).", "rev-vdW-DF2 single point of a molecule in the DFT code, with a search for lower electronic states, 4 runs (4 atoms): 12 to 79 s each on 8 vCPUs (AMD EPYC, Intel Xeon).", "RPBE single point of a molecule in the DFT code, with a search for lower electronic states, 4 runs (4 atoms): 7 to 57 s each on 8 vCPUs (AMD EPYC, Intel Xeon).", "HSE06-D3(BJ) single point of a molecule in the DFT code, with a search for lower electronic states, 4 runs (4 atoms): 13 to 37 s each on 8 vCPUs (AMD EPYC).", "rev-vdW-DF2 single point, with a search for lower electronic states, 3 runs (156 atoms): 101 to 158 s each on 16 vCPUs (AMD EPYC, Intel Xeon).", "RPBE single point, with a search for lower electronic states, 3 runs (156 atoms): 62 to 97 s each on 16 vCPUs (AMD EPYC, Intel Xeon).", "HSE06-D3(BJ) single point, with a search for lower electronic states (156 atoms): 19 s on one H100.", "rev-vdW-DF2 single points on 4 structures in the DFT code, with a search for lower electronic states (160 atoms): 765 s on 16 vCPUs (Intel Xeon).", "RPBE single points on 4 structures in the DFT code, with a search for lower electronic states (160 atoms): 1,153 s on 16 vCPUs (Intel Xeon).", "HSE06-D3(BJ) single points on 4 structures in the DFT code, with a search for lower electronic states (160 atoms): 74 s on one H100.", "r²SCAN+rVV10 force constants by finite differences in the DFT code, 5 runs (156 to 160 atoms): 751 to 2,483 s each on 16 vCPUs (AMD EPYC, Intel Xeon, Intel Xeon Platinum 8488C).", "r²SCAN+rVV10 force constants by finite differences in the DFT code, 2 runs (4 atoms): 57 to 192 s each on 8 vCPUs (AMD EPYC, Intel Xeon).", "search for bound states with the learned potential PET-MAD and D3(BJ) (160 atoms): 412 s on 16 vCPUs (AMD EPYC).", "HSE06-D3(BJ) single point, with a search for lower electronic states, 2 runs (156 atoms): 15 to 19 s each on one H200.", "ωB97M-V single point, with a search for lower electronic states, 2 runs (156 atoms): 35 to 38 s each on one H200.", "search for low forms with the learned potential PET-MAD and D3(BJ) (156 atoms): 1,111 s on 16 vCPUs (AMD EPYC).", "r²SCAN+rVV10 relaxation of a molecule in the DFT code, with the learned potential OrbMol-v2 choosing the steps, 2 runs (4 atoms): 14 to 22 s each on 16 vCPUs (AMD EPYC).", "ωB97M-V single point of a molecule in the DFT code, with a search for lower electronic states, 2 runs (4 atoms): 81 to 93 s each on 8 vCPUs (AMD EPYC)."]}